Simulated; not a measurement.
{"material": "amorphous Al₅₅Zr₂₅Ba₂₀ oxynitride with 13% N", "family": "amorphous high-κ oxides", "design": {"base": "Al", "second": "Zr", "second_percent": 25, "third": "Ba", "third_percent": 20, "fourth": null, "fourth_percent": 0, "nitrogen": 13}, "nominal_atomic_percent": {"Al": 22.62, "Ba": 8.22, "N": 7.65, "O": 51.23, "Zr": 10.28}, "method": "One cell of this glass, which learned potentials quenched from the melt and DFT then relaxed. One cell's values scatter about the glass's. Springs kept the hot anions from pairing. So fast a quench leaves more disorder than a real glass has, and the composition may really crystallise or unmix. VASP then calculated the cells in r²SCAN+rVV10 at one k-point, without spin. A cell counts as relaxed if no force is over 0.15 eV/Å. A learned potential proposes how the ions follow a strain or a field, and directions in which it slides are pinned. That can leave one cell's modulus a fifth too high. The moduli are Voigt's averages, an upper bound. Neighbours are counted within 1.32 times the cation's usual distance to its three nearest anions, and their means are over the cations. The mean bond length averages each kind of bond's median. The formation energy is from the elements' crystals and molecules, whose runs had their own cutoff and k-meshes, with no correction. The electrons' responses are plain r²SCAN's. The spectrum is of independent electrons on a finer mesh, with the empty bands raised by HSE06's shift. Tauc's line is fitted where α is 30,000 to 200,000 per cm, and no gap is given where it ends well below the cells' lowest transitions. The index is at 633 nm, from ε∞ in a finite field, with that spectrum's dispersion.", "check_against_measurements": {"summary": "Against measurements on dense films and bulk glasses of oxides and oxynitrides, this method's mean error, and its root-mean-square error in a change, were: density 1% low and 5% (45 cases); Young's modulus 18% low and 21% (29 cases); index 1% high and 3% (34 cases); dielectric constant κ 3% low and 37% (76 cases); Tauc gap 13% low and 23% (31 cases, and 1 with no value). Over amorphous materials of all sorts, they were 1% high and 2% for 50 bond lengths, and 1% high and 13% for 53 coordination numbers. No formation energy or thermal conductivity was compared.", "properties": {"density": {"bar": "met", "least_change_taken_as_resolved": "12%"}, "Young's modulus": {"bar": "missed, with an error in a change of 21% (23% among films), against a bar of 11% and 64% for predicting no change", "least_change_taken_as_resolved": "26%"}, "refractive index": {"bar": "missed, with an error in a change of 4.1% among films, against a bar of 3.5% and 19% for predicting no change", "least_change_taken_as_resolved": "7%"}, "dielectric constant κ": {"bar": "missed, with an error in a change of 37% (45% among films), against a bar of 15% and 90% for predicting no change", "least_change_taken_as_resolved": "57%"}, "Tauc gap": {"bar": "missed, with an error in a change of 23%, against a bar of 9% and 39% for predicting no change", "least_change_taken_as_resolved": "26%"}, "mean bond length": {"bar": "missed, with an error in a change of 2.7% among films, against a bar of 2% and 22% for predicting no change", "least_change_taken_as_resolved": "4%"}, "mean coordination number": {"bar": "missed, with an error in a change of 13% (15% among films), against a bar of 10% and 69% for predicting no change", "least_change_taken_as_resolved": "17%"}}}, "atoms_in_the_cell": {"Al": 23, "Ba": 8, "N": 7, "O": 52, "Zr": 10}, "density_g_per_cm3": 4.341, "youngs_modulus_gpa": 100.839, "mean_coordination": 5.317, "mean_bond_length_angstrom": 2.183, "formation_energy_ev_per_atom": -3.117, "static_dielectric_constant": 14.396, "refractive_index": 1.898, "tauc_gap_ev": 4.494, "bulk_modulus_gpa": 93.503, "shear_modulus_gpa": 38.189, "electronic_dielectric_constant": 3.494, "hse06_gap_between_levels_at_gamma_ev": 3.928, "failures": [], "structure_from_the_learned_potential": {"cubic_cell_side_angstrom": 11.138, "positions_angstrom": {"Al": [[3.599, 8.833, 6.299], [6.456, 3.744, 4.136], [6.778, 5.871, 1.606], [2.689, 8.835, 0.185], [1.998, 5.968, 1.014], [3.074, 0.253, 1.875], [2.166, 2.108, 8.722], [7.607, 0.13, 0.496], [6.317, 1.167, 6.514], [1.778, 0.398, 6.081], [9.744, 0.86, 5.254], [8.732, 2.299, 2.51], [4.063, 0.647, 4.906], [0.173, 11.092, 3.301], [5.326, 7.165, 10.332], [0.431, 8.029, 2.494], [8.341, 8.664, 10.171], [8.127, 0.145, 8.654], [6.153, 0.597, 3.053], [0.46, 3.678, 6.431], [5.772, 9.671, 8.445], [0.809, 4.343, 10.413], [2.604, 10.174, 8.716]], "Ba": [[9.345, 6.08, 4.782], [4.485, 3.774, 1.299], [10.819, 9.135, 7.222], [11.132, 0.43, 10.768], [0.926, 3.045, 2.979], [5.115, 8.294, 2.874], [6.43, 6.441, 6.849], [2.776, 6.23, 8.438]], "N": [[1.339, 0.607, 2.172], [3.963, 2.421, 9.141], [6.88, 10.744, 7.409], [1.592, 4.565, 5.213], [1.731, 0.445, 7.921], [8.957, 1.795, 8.767], [8.492, 9.682, 0.584]], "O": [[7.587, 4.244, 5.421], [10.504, 2.361, 5.909], [2.851, 5.592, 2.505], [4.352, 10.503, 9.177], [6.264, 5.021, 2.985], [6.941, 0.197, 10.002], [5.429, 6.618, 0.844], [9.118, 9.839, 9.046], [10.175, 4.562, 7.024], [1.114, 2.659, 10.046], [8.088, 1.444, 5.797], [3.497, 9.716, 1.447], [6.546, 8.407, 9.61], [5.347, 5.739, 9.316], [4.303, 0.632, 3.151], [5.159, 8.713, 7.08], [7.066, 2.237, 3.22], [7.649, 7.246, 2.175], [3.602, 1.364, 0.605], [3.685, 7.429, 5.217], [6.231, 2.819, 10.458], [10.69, 9.53, 2.754], [0.893, 7.43, 4.068], [9.221, 7.11, 7.348], [9.23, 10.256, 5.523], [3.154, 10.358, 5.506], [9.094, 7.03, 10.379], [1.826, 3.282, 7.442], [1.607, 7.711, 1.177], [7.993, 4.472, 8.631], [9.833, 1.14, 3.423], [10.129, 7.099, 2.181], [6.11, 0.494, 1.276], [2.406, 8.776, 7.586], [2.47, 1.658, 5.029], [8.64, 1.628, 0.82], [7.343, 7.982, 4.961], [2.552, 5.026, 10.809], [1.747, 9.773, 10.204], [7.72, 4.804, 0.591], [9.483, 3.922, 2.498], [4.708, 3.495, 4.375], [6.593, 2.621, 7.505], [9.978, 4.218, 10.514], [4.561, 1.587, 6.364], [4.46, 4.633, 7.058], [0.494, 5.017, 1.031], [5.896, 0.197, 4.908], [0.351, 11.114, 5.105], [3.719, 7.848, 10.326], [7.29, 10.208, 3.227], [0.453, 5.656, 9.202]], "Zr": [[3.469, 3.319, 5.928], [9.641, 5.8, 8.74], [5.408, 3.743, 8.712], [4.944, 1.058, 10.359], [8.289, 3.031, 10.235], [8.616, 3.063, 7.005], [7.335, 9.854, 5.463], [8.672, 8.915, 2.37], [2.365, 6.183, 4.349], [9.581, 5.467, 1.027]]}}, "structure_relaxed_by_dft": {"cubic_cell_side_angstrom": 11.086, "positions_angstrom": {"Al": [[3.643, 8.804, 6.198], [6.361, 3.764, 4.111], [6.704, 5.756, 1.553], [2.669, 8.785, 0.17], [1.95, 5.933, 1.019], [3.033, 0.248, 1.839], [2.143, 2.098, 8.711], [7.56, 0.069, 0.564], [6.287, 1.162, 6.476], [1.751, 0.385, 6.045], [9.686, 0.864, 5.241], [8.664, 2.308, 2.53], [4.014, 0.672, 4.852], [0.136, 11.068, 3.274], [5.32, 7.186, 10.244], [0.514, 8.043, 2.556], [8.289, 8.607, 10.171], [8.139, 0.153, 8.641], [6.114, 0.617, 3.039], [0.437, 3.684, 6.432], [5.79, 9.636, 8.339], [0.742, 4.331, 10.382], [2.613, 10.111, 8.648]], "Ba": [[9.408, 5.951, 4.742], [4.361, 3.627, 1.343], [10.773, 9.059, 7.22], [11.071, 0.419, 10.716], [0.883, 3.072, 2.992], [5.102, 8.292, 2.818], [6.406, 6.417, 6.692], [2.745, 6.168, 8.404]], "N": [[1.304, 0.646, 2.138], [3.954, 2.429, 9.048], [6.906, 10.73, 7.381], [1.549, 4.598, 5.235], [1.723, 0.442, 7.883], [8.972, 1.799, 8.716], [8.317, 9.502, 0.703]], "O": [[7.506, 4.271, 5.374], [10.438, 2.373, 5.884], [2.799, 5.503, 2.494], [4.362, 10.438, 9.064], [6.074, 5.026, 2.951], [6.965, 0.212, 9.991], [5.48, 6.712, 0.822], [9.116, 9.796, 9.095], [10.097, 4.551, 7.024], [1.086, 2.643, 10.031], [8.023, 1.46, 5.734], [3.451, 9.652, 1.463], [6.526, 8.394, 9.511], [5.346, 5.777, 9.226], [4.253, 0.706, 3.1], [5.275, 8.768, 6.865], [6.978, 2.268, 3.195], [7.894, 6.887, 2.059], [3.538, 1.265, 0.492], [3.832, 7.384, 5.154], [6.176, 2.8, 10.418], [10.612, 9.493, 2.763], [1.088, 7.523, 4.119], [9.089, 7.087, 7.336], [9.179, 10.227, 5.585], [3.119, 10.308, 5.423], [9.034, 6.977, 10.384], [1.791, 3.291, 7.452], [1.611, 7.681, 1.175], [7.9, 4.426, 8.618], [9.762, 1.155, 3.423], [10.219, 7.031, 2.325], [6.041, 0.481, 1.271], [2.485, 8.709, 7.513], [2.424, 1.669, 5.016], [8.596, 1.584, 0.859], [7.511, 7.98, 4.647], [2.511, 4.988, 10.766], [1.735, 9.717, 10.128], [7.636, 4.661, 0.579], [9.408, 3.926, 2.547], [4.619, 3.476, 4.374], [6.544, 2.613, 7.458], [9.891, 4.206, 10.485], [4.527, 1.547, 6.338], [4.464, 4.643, 7.018], [0.435, 5.02, 1.033], [5.834, 0.187, 4.867], [0.325, 11.071, 5.075], [3.707, 7.834, 10.241], [7.302, 10.229, 3.226], [0.412, 5.651, 9.167]], "Zr": [[3.44, 3.279, 5.987], [9.541, 5.76, 8.722], [5.42, 3.774, 8.688], [4.946, 1.039, 10.251], [8.243, 2.987, 10.242], [8.562, 3.037, 6.992], [7.294, 9.814, 5.407], [8.636, 8.725, 2.492], [2.451, 6.141, 4.348], [9.47, 5.522, 1.067]]}}, "run_times": ["melt and quench on the learned potential PET-MAD-S 1.6 (with VASP's single points, to correct its pressure), 6 runs (95 to 104 atoms): 3,603 to 7,290 s each on 4 vCPUs (AMD EPYC, Intel Xeon).", "r²SCAN+rVV10 relaxation in VASP, 6 runs (95 to 104 atoms): 446 to 1,384 s each on 16 vCPUs (AMD EPYC, Intel Xeon).", "r²SCAN response to a field in VASP, 4 runs (97 to 104 atoms): 1,178 to 1,923 s each on 16 vCPUs (AMD EPYC).", "r²SCAN+rVV10 force constants in VASP, 4 runs (97 to 104 atoms): 501 to 4,956 s each on 16 vCPUs (AMD EPYC).", "r²SCAN+rVV10 elastic constants in VASP, 6 runs (95 to 104 atoms): 721 to 1,207 s each on 16 vCPUs (AMD EPYC, Intel Xeon).", "HSE06 levels in VASP, 4 runs (97 to 104 atoms): 248 to 424 s each on 16 vCPUs (AMD EPYC).", "r²SCAN optical spectrum in VASP, 4 runs (97 to 104 atoms): 811 to 1,325 s each on 16 vCPUs (AMD EPYC)."]}